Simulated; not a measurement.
{"formula": "Ba3SiO5", "space_group": "I4/mcm", "property": "Seebeck coefficient against doping and temperature", "of": {"carriers": "electrons"}, "method": {"name": "Boltzmann equation at a constant relaxation time, on HSE06's bands with spin–orbit coupling, as our own script fitted them to its levels and r²SCAN's", "program": "The DFT code and BoltzTraP2 26.3.1", "known_error": "In our only tests with gaps over 1 eV in r²SCAN, on three oxides and TiCoSb, whose gaps reach 2.2 eV, it fell short of all 14 measured coefficients, typically by a third."}, "notes": ["BoltzTraP2 interpolated the bands from 340 k-points that symmetry leaves distinct, and misses further points near the edges by about 1 meV.", "Each mass is that of one parabolic band with as many electrons and the same conductivity or Seebeck coefficient.", "The values without an axis are for grains of all orientations side by side.", "While one sign of carrier conducts, the coefficient depends on how the relaxation time changes with energy, and not on its length. The second set of values has scattering in proportion to the density of states, which in doped crystals missed measurements by more, nearly always falling short, and sometimes had the wrong sign.", "The highest power factor is sought among the dopings of 10¹⁷ to 10²¹ per cm³ that give the coefficient the carriers' own sign, and leave the Fermi level within 0.5 eV of the gap.", "Doping only moves the Fermi level in the static crystal's bands, which is crude at 10²¹ per cm³. Phonon drag and polarons are left out, and whether the crystal can be so doped or so heated isn't calculated.", "The remaining notes are on the crystal's structure and ground state.", "The gap in r²SCAN is typically 20 to 30% too narrow, by our tests."], "structure": {"cell": {"a": 7.299, "c": 11.274}, "sites": [["Ba", "4a", 0, 0, 0.25], ["Ba", "8h", 0.1825, 0.6825, 0], ["Si", "4b", 0, 0.5, 0.25], ["O", "4c", 0, 0, 0], ["O", "16l", 0.1272, 0.6272, 0.3373]], "relaxed_in": "r²SCAN", "starting_structure": "a measured one from the Crystallography Open Database"}, "values": {"net_doping_per_cm3": [1e+18, 1e+19, 1e+20, 1e+21], "seebeck_coefficient_microvolt_per_K": {"300 K": [-652, -455, -265, -95], "600 K": [-731, -532, -335, -138], "900 K": [-760, -561, -363, -162]}, "seebeck_coefficient_with_scattering_by_density_of_states_microvolt_per_K": {"300 K": [-577, -381, -201, -96], "600 K": [-701, -504, -310, -136], "900 K": [-745, -546, -349, -155]}, "seebeck_coefficient_by_axis_microvolt_per_K": {"a": {"300 K": [-655, -458, -270, -107], "600 K": [-744, -546, -349, -154], "900 K": [-777, -579, -380, -180]}, "c": {"300 K": [-652, -454, -263, -92], "600 K": [-727, -528, -331, -134], "900 K": [-754, -556, -357, -155]}}, "conductivity_over_relaxation_time_1e18_per_ohm_m_s": {"300 K": [0.016, 0.16, 1.6, 16], "600 K": [0.016, 0.16, 1.6, 16], "900 K": [0.015, 0.15, 1.5, 15]}, "conductivity_over_relaxation_time_by_axis_1e18_per_ohm_m_s": {"a": {"300 K": [0.005, 0.05, 0.5, 5.3], "600 K": [0.0053, 0.053, 0.53, 5.6], "900 K": [0.0055, 0.055, 0.55, 5.6]}, "c": {"300 K": [0.038, 0.38, 3.8, 37], "600 K": [0.037, 0.37, 3.7, 35], "900 K": [0.034, 0.34, 3.4, 33]}}, "fermi_level_above_the_conduction_band_bottom_eV": {"300 K": [-0.12, -0.06, 0.0, 0.1], "600 K": [-0.31, -0.19, -0.07, 0.09], "900 K": [-0.51, -0.33, -0.15, 0.06]}, "conductivity_mass_in_electron_masses": {"300 K": [1.8, 1.8, 1.8, 1.8], "600 K": [1.8, 1.8, 1.8, 1.8], "900 K": [1.9, 1.9, 1.9, 1.9]}, "seebeck_mass_in_electron_masses": {"300 K": [3.4, 3.4, 3.6, 3.4], "600 K": [3.1, 3.1, 3.1, 2.7], "900 K": [2.6, 2.6, 2.6, 2.3]}, "highest_power_factor_over_relaxation_time_1e10_W_per_m_K2_s": {"300 K": 17, "600 K": 31, "900 K": 39}, "doping_at_that_power_factor_per_cm3": {"300 K": 5e+20, "600 K": 7e+20, "900 K": 8e+20}, "seebeck_coefficient_at_that_power_factor_microvolt_per_K": {"300 K": -143, "600 K": -172, "900 K": -182}, "gap_of_these_bands_eV": 4.98}, "ground_state": {"method": "r²SCAN", "program": "dft", "energy_above_hull_meV_per_atom": 0, "magnetic_order": "none"}, "notes_on_the_results": {"notes": ["The bands are r²SCAN's, corrected by a fit to HSE06's own levels at 35 k-points. Near the edges the fit misses a point that is left out of it by about 2 meV, on average.", "The bands have a gap of 4.98 eV, against a gap of 3.98 eV in r²SCAN with spin–orbit coupling.", "Within 0.3 eV of their bottom, the conduction bands have minima at the zone-boundary point k = (0, 0, 1) (one valley). Here k is in the reciprocal axes of the conventional cell. Valleys with a barrier of under 15 meV between them count as one."]}, "run_times": {"this_property": ["r²SCAN+SOC single point with band energies, 7 runs (18 atoms, 32 k-points): from 38 s (bands at 5 k-points) to 3.2 min (bands at 82 k-points) on 16 vCPUs, summing to 14 min.", "Gaussian-process model of a hybrid's correction to the bands, 3 runs: 2 s each on 4 vCPUs (Intel Xeon), summing to 6 s.", "HSE06+SOC single point with band energies, 2 runs (18 atoms, 16 k-points, light settings): 7.7 min (bands at 12 k-points) and 29 min (bands at 18 k-points) on 16 vCPUs (AMD EPYC).", "BoltzTraP2, band interpolation and Boltzmann transport (18 atoms, 14 bands, 340 irreducible k-points): 5 s on 4 vCPUs (Intel Xeon).", "BoltzTraP2, band interpolation and search for valleys (18 atoms, 14 bands, 340 irreducible k-points): 2 s on 4 vCPUs (Intel Xeon).", "Together these used 13 vCPU-hours."]}}